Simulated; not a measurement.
{"formula": "Cs2B12Br12", "space_group": "R-3", "property": "Bader charges", "method": {"name": "r²SCAN+rVV10, with Bader's analysis of the density", "program": "our DFT code", "known_error": "In our tests on over 100 crystals, our DFT code's and VASP's mean charges of an element differed by 0.01 e in the median, and by about 0.3 e at most, in perchlorates, where our DFT code's match a calculation with all the electrons."}, "notes": ["A Bader charge is not an oxidation state: in a salt it's usually smaller, and in an alloy it also counts how the atoms share the space.", "Our own script averages the atoms' charges, and gives any maximum of the density on a bond between two like atoms of a non-metal or metalloid to those atoms.", "The remaining notes are on the crystal's structure and ground state.", "The gap in r²SCAN+rVV10 is typically 20 to 30% too narrow, by our tests."], "structure": {"cell": {"a": 9.819, "c": 46.512}, "sites": [["Cs", "6c", 0, 0, 0.1269], ["Cs", "6c", 0, 0, 0.2874], ["B", "18f", 0.0218, 0.1142, 0.529], ["B", "18f", 0.034, 0.9163, 0.9712], ["B", "18f", 0.036, 0.1839, 0.493], ["B", "18f", 0.0549, 0.8641, 0.0069], ["Br", "18f", 0.0162, 0.745, 0.1833], ["Br", "18f", 0.0409, 0.2582, 0.6508], ["Br", "18f", 0.0436, 0.2446, 0.5622], ["Br", "18f", 0.0713, 0.8192, 0.9377]], "relaxed_in": "r²SCAN+rVV10", "starting_structure": "a calculated one from the Materials Project"}, "values": {"mean_charges_e": {"Cs": 0.87, "B": 0.46, "Br": -0.6}, "mean_basin_volumes_Å3": {"Cs": 38.7, "B": 6.1, "Br": 37.9}}, "ground_state": {"method": "r²SCAN+rVV10", "program": "our DFT code", "energy_above_hull_meV_per_atom": 0, "magnetic_order": "none"}, "notes_on_the_results": {"notes": ["The basins leave out 6% of the cell, where the density is under 0.001 electrons per bohr³."]}, "run_times": {"this_property": ["Our DFT code, r²SCAN+rVV10 single point with Bader charges (52 atoms, 32 k-points): 50 s on 16 vCPUs (AMD EPYC)."]}}